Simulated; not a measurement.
{"formula": "CuAlSe2", "space_group": "I-42d", "property": "surface energy and band edges", "of": {"face": "(1 1 0)", "termination": "CuAlSe2, with CuAlSe2 at 1.98 Å beneath it as cut"}, "method": {"name": "r²SCAN on a slab, with HSE06 for the band edges that are marked so", "program": "dft", "known_error": "In our tests on ten faces, ionisation energies were on average 0.4 eV off in HSE06 and 0.8 in r²SCAN, and up to 1.1 and 1.7 too low (MgO), and seven faces' affinities 0.3 and 0.4 eV off on average, and up to 0.9 and 1.2; the surface energy is untested."}, "notes": ["The cut breaks 4.6 Al–Se (2.40 Å) and 4.6 Cu–Se (2.42 Å) bonds per nm², for the two new faces together.", "The slab is bare and stoichiometric. A learned potential (PET-OMat) chose its cut and starting positions, from which r²SCAN relaxed it, with its middle held. A reconstruction may have been missed.", "The remaining notes are on the crystal's structure and ground state.", "r²SCAN puts Cu's and Ag's filled d levels too high, so such a compound's gap is typically 0.6 to 1.1 eV too narrow, and can close."], "structure": {"cell": {"a": 5.595, "c": 11.046}, "sites": [["Cu", "4a", 0, 0, 0], ["Al", "4b", 0, 0, 0.5], ["Se", "8d", 0.2526, 0.25, 0.125]], "relaxed_in": "r²SCAN", "starting_structure": "a measured one from the Crystallography Open Database", "slab": {"atoms": 40, "thickness_A": 19.8, "surface_cell": {"a": 6.79, "b": 6.79, "gamma": 108.8}}}, "values": {"surface_energy_J_per_m2": 0.47, "ionisation_energy_eV": 5.32, "electron_affinity_eV": 3.82, "ionisation_energy_hse06_eV": 5.98, "electron_affinity_hse06_eV": 3.69, "gap_at_face_eV": 1.5, "tensile_surface_stress_averaged_over_directions_N_per_m": 0.5, "outer_atoms_move_out_from_slab_middle_A": {"Se": {"least": 0.0, "greatest": 0.38}, "Cu": -0.58, "Al": -0.67}}, "ground_state": {"method": "r²SCAN", "program": "dft", "energy_above_hull_meV_per_atom": 0, "magnetic_order": "none"}, "run_times": {"this_property": ["The learned potential PET-OMat, first guess at the structure, which DFT may not use (8 atoms): 5 s on 4 vCPUs (AMD EPYC).", "The learned potential PET-OMat, screening and relaxations of candidate slabs, 3 runs (at most 128 atoms): from 33 s (1 face) to 3.2 min (13 faces) on 16 vCPUs (Intel Xeon), summing to 4.5 min.", "r²SCAN relaxation in a fixed cell, 6 runs (cell with vacuum): from 73 s (24 atoms, 9 k-points, 6 steps) to 11 min (48 atoms, 6 k-points, 6 steps) on 16 vCPUs, summing to 33 min.", "r²SCAN single point, 6 runs: from 6 s (8 atoms, 63 k-points) to 35 s (24 atoms, 9 k-points, cell with vacuum) on 4 vCPUs (AMD EPYC), summing to 1.8 min.", "r²SCAN single point, 7 runs (cell with vacuum): from 22 s (24 atoms, 12 k-points) to 5.8 min (48 atoms, 12 k-points) on 16 vCPUs, summing to 16 min.", "r²SCAN single point with band energies, 3 runs (cell with vacuum): from 3.0 min (40 atoms, 12 k-points, bands at 29 k-points) to 15 min (72 atoms, 12 k-points, bands at 18 k-points) on 16 vCPUs, summing to 21 min.", "r²SCAN single point with band energies (8 atoms, 75 k-points, bands at 1 k-point): 9 s on 4 vCPUs (AMD EPYC).", "HSE06 single point with band energies (8 atoms, 75 k-points, bands at 1 k-point): 38 s on 16 vCPUs (AMD EPYC).", "HSE06 single point, 2 runs (24 atoms, cell with vacuum): 2.6 min (4 k-points) and 3.8 min (6 k-points) on 16 vCPUs (AMD EPYC).", "HSE06 single point (48 atoms, 6 k-points, cell with vacuum): 44 min on 32 vCPUs (AMD EPYC).", "Together these used 45 vCPU-hours.", "These runs were for 3 cuts of its faces together."]}}